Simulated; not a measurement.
{"formula": "FeRh4Pt", "space_group": "P4/mmm", "property": "Bader charges", "method": {"name": "r²SCAN, with Bader's analysis of the density", "program": "our DFT code", "known_error": "In our tests on over 100 crystals, our DFT code's and VASP's mean charges of an element differed by 0.01 e in the median, and by about 0.3 e at most, in perchlorates, where our DFT code's match a calculation with all the electrons."}, "notes": ["Sites are numbered by element in the order of the structure's list, and are given only where an element's atoms differ by 0.05 e or more.", "A Bader charge is not an oxidation state: in a salt it's usually smaller, and in an alloy it also counts how the atoms share the space.", "Our own script averages the atoms' charges, and gives any maximum of the density on a bond between two like atoms of a non-metal or metalloid to those atoms.", "Electrons between the atoms, as in an electride, count as an atom's unless the density has a maximum there.", "The values leave out spin–orbit coupling.", "The remaining notes are on the crystal's structure and ground state.", "r²SCAN puts the magnetic metals Cr, Fe and Co too low in energy beside many of their compounds, so one that has been made can seem unstable, most of all where that element is among its competing phases.", "r²SCAN can give a metal moments that are too large, or that the real one lacks, and can choose the wrong order."], "values": {"mean_charges_e": {"Fe": 0.62, "Rh": -0.1, "Pt": -0.2}, "charges_of_unlike_sites_e": {"Rh1": 0.09, "Rh2": -0.3}, "mean_basin_volumes_Å3": {"Fe": 10.2, "Rh": 14.2, "Pt": 15.6}}, "structure": {"cell": {"a": 2.715, "c": 11.22}, "sites": [["Fe", "1a", 0, 0, 0], ["Rh", "2g", 0, 0, 0.3246], ["Rh", "2h", 0.5, 0.5, 0.1559], ["Pt", "1d", 0.5, 0.5, 0.5]], "relaxed_in": "r²SCAN", "starting_structure": "a calculated one from the Alexandria database"}, "ground_state": {"method": "r²SCAN", "program": "our DFT code", "energy_above_hull_meV_per_atom": 92, "magnetic_order": "antiferromagnetic"}, "run_times": {"this_property": ["Our DFT code, r²SCAN single point with Bader charges (12 atoms, 675 k-points, spin-polarised): 15 s on 16 vCPUs (AMD EPYC)."]}}